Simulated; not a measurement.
{"formula": "Mg2Fe3As", "space_group": "R-3m", "property": "magnetic ground state among collinear orders", "method": {"name": "r²SCAN", "program": "dft", "known_error": "On metals of V to Ni other than oxides and halides in our tests, it told rightly whether a magnet has a net moment or is an antiferromagnet in 82 of 96, made strong magnets' net moments 14% too large on average, and gave moments to 13 of 22 that have no magnetic order. Its competing phases and elements may have used any of our builds. Put on one zero, their energies agreed within 0.13 meV per atom in nine of ten, but about one magnetic run in fifty ended in another state."}, "notes": ["The moments are spins alone, and a site's is that within a sphere whose radius is about 0.4 of its atom's shortest bond.", "r²SCAN puts the magnetic metals Cr, Fe and Co too low in energy beside many of their compounds, so one that has been made can seem unstable, most of all where that element is among its competing phases.", "Plain r²SCAN's moments in the antiferromagnetic metals that we tested were about right where the measured ones are large, but 1 to 2 μB too high where those are about 2 μB or less. Plain r²SCAN also gives moments, small or large, to many metals that have no magnetic order."], "caution": "Some of these results are doubtful; see the notes after them.", "values": {"magnetic_order": "antiferromagnetic", "kind_of_order_is_decided_in_this_method": true, "net_moment_μB_per_formula_unit": 0.0, "site_moments_μB": {"Fe": [2.55, -2.55]}, "list_of_orders": [{"order": "the ground state's order (spins opposed in none of the Fe–Fe pairs at 2.52 Å, all at 4.25 Å and none at 4.36 Å)", "energy_meV_per_magnetic_atom": -51}, {"order": "parallel spins", "energy_meV_per_magnetic_atom": 0}, {"order": "spins opposed in 1/3 of the Fe–Fe pairs at 2.52 Å, 2/3 at 4.25 Å and 2/3 at 4.36 Å", "energy_meV_per_magnetic_atom": 35}, {"order": "spins opposed in 1/3 of the Fe–Fe pairs at 2.52 Å, 1/3 at 4.25 Å and 2/3 at 4.36 Å", "energy_meV_per_magnetic_atom": 76}]}, "structure": {"cell": {"a": 5.059, "c": 11.805}, "sites": [["Mg", "6c", 0, 0, 0.3771], ["Fe", "9d", 0.5, 0, 0.5], ["As", "3a", 0, 0, 0]], "relaxed_in": "r²SCAN", "starting_structure": "a calculated one from the Alexandria database"}, "ground_state": {"method": "r²SCAN", "program": "dft", "energy_above_hull_meV_per_atom": 272}, "notes_on_the_results": {"notes": ["By their coarse meshes of k-points, the list's energies can be several meV off.", "Spins are parallel out to 2.53 Å, and opposed in all of the Fe–Fe pairs at 4.20 Å and in none at 4.38 Å. The spins form alternating (001) layers, 3.9 Å apart.", "This is the lowest state found from nine collinear starts. The list's distances and energies, per Fe, are from rougher runs with fewer k-points, on the structure relaxed from parallel spins. With the two compared states relaxed and with the full k-points, this state lies 54 meV per Fe below parallel spins. The list leaves out further states, from +159 up."]}}